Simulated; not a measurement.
{"material": "amorphous Sc₀.₈Ga₀.₂O₁.₅ on InAlAs₂", "family": "amorphous insulators on silicon, germanium and other cubic channels", "design": {"channel": "InAlAs2", "host": "Sc", "guest": "Ga", "share": 0.2, "nitrogen": 0}, "what": "one periodic stack of amorphous Sc₀.₈Ga₀.₂O₁.₅ and InAlAs₂(001), with two interfaces", "formula": "Al24Ga12In24Sc48As40O102", "method": "A stack is periodic, with two abrupt interfaces on InAlAs₂(001), and has no native oxide, interlayer, hydrogen or fixed charge. Both of the channel's faces end in Al and In. The insulator has just enough extra anions to take the electrons of the faces' cut bonds. The channel is an unstrained, ordered cell of eight atoms, and not a random alloy. The insulator was melted and quenched between the faces by the learned potential PET-MAD, with every mass set to 25 u, under restraints that keep the channel whole, its back bonds free of anions, the anions apart and the film unpolarised. Then r²SCAN relaxed it for up to about eight steps at one k-point, with the channel's inner planes held, and lined up the two sides by the potentials at their atoms. The insulator's edges are medians over 6 cells of the glass alone, which PET-MAD quenched and r²SCAN relaxed. They are from PBE0 with 1/ε∞ of exact exchange, in one snapshot of PET-MAD's zero-point and 300 K vibrations. The channel's edges are HSE06's at r²SCAN's lattice, with the valence edge raised as spin–orbit coupling raises r²SCAN's. The code is our DFT code, but for the channel's lattice and spin–orbit shift and the glass's ε∞, which are VASP's.", "check_against_measurements": {"summary": "This method failed its check, against internal photoemission from one group on 12 channels and photoemission from seven groups on silicon. Between channels, a change in the insulator's conduction edge over the channel's valence edge was 0.68 eV off (root mean square), where 0.5 was allowed and predicting no change gives 0.70. A change of insulator was 0.69 eV off for electrons, against 0.64, and 0.87 for holes, against 0.92. Without silica, both were about twice as far off as predicting no change. Against internal photoemission, the conduction edges of insulators other than silica lay 0.5 eV too low on silicon, on average, and 0.5 eV too high on germanium. Barriers for holes were 0.7 eV too high on average, and Al₂O₃'s and HfO₂'s on silicon 0.9 to 2.3 eV too high. Nine of the alloy channels weren't compared, SiGe among them. The channel's gap, which the barrier for electrons subtracts, is unchecked, as are the density, the permittivity and the bonds.", "properties": {}}, "caveats": ["The potential feels no long-range field, and it sets where the ions near the interface end up, and so the interface's dipole. Melting eight pairs again in r²SCAN moved their mean barriers by up to 0.7 eV, and the standard errors leave that out.", "A stack has a gap if r²SCAN gives it over 0.3 eV at its one k-point. The others are averaged in, and the mean is unsound if they are the majority.", "By our own rule, a cell is partly crystallised if its cations' strongest Bragg peak is over half a perfect crystal's. Glassy ones have 0.15 to 0.4 of it, and some lie between.", "The hybrid's gaps of these glasses can miss those of real films by about 2 eV either way. Silica's is 9.9 eV against a measured 8.9 (Afanas'ev and Stesmans, 2000)."], "this_stack": {"electron_barrier_ev": 1.406, "hole_barrier_ev": 3.011, "r2scan_gap_at_one_k_point_ev": 1.759}, "mean_of_all_stacks": {"electron_barrier_ev": 1.588, "hole_barrier_ev": 2.828, "percent_with_a_gap": 100.0}, "partly_crystallised": false, "strongest_bragg_peak_of_the_cations": 0.178, "mean_atom_of_the_channel_faces": {"bonds_to_insulator_anions": 2.062, "bonds_to_insulator_cations": 0.188, "bonds_along_the_face": 0.0, "share_with_under_four_bonds": 0.062}, "largest_force_left_ev_angstrom": 0.086, "quench_ps": 13.8, "structure_from_learned_potential": {"lattice_angstrom": [[11.771, 0.0, 0.0], [0.0, 11.771, 0.0], [0.0, 0.0, 32.165]], "sites_fractional": [["Al", 0.0005, 0.0109, 0.4498], ["In", 0.2098, 0.2102, 0.4543], ["Al", 0.0309, 0.5147, 0.4595], ["In", 0.2093, 0.7458, 0.4584], ["Al", 0.5091, 0.0037, 0.4669], ["In", 0.7216, 0.2276, 0.4673], ["Al", 0.4756, 0.474, 0.4429], ["In", 0.8058, 0.8084, 0.4661], ["As", 0.1165, 0.3738, 0.4103], ["As", 0.389, 0.1233, 0.4164], ["As", 0.1111, 0.8793, 0.4052], ["As", 0.381, 0.6407, 0.4148], ["As", 0.6272, 0.3695, 0.411], ["As", 0.8751, 0.1397, 0.4133], ["As", 0.6266, 0.878, 0.4182], ["As", 0.8979, 0.6405, 0.4179], ["Al", 0.9983, 0.2546, 0.3658], ["In", 0.2595, 0.0055, 0.3658], ["Al", 0.9983, 0.749, 0.3643], ["In", 0.2535, 0.5025, 0.3664], ["Al", 0.499, 0.248, 0.367], ["In", 0.7488, 0.0008, 0.3673], ["Al", 0.5094, 0.7562, 0.3687], ["In", 0.7613, 0.5109, 0.3689], ["As", 0.1142, 0.125, 0.3202], ["As", 0.3858, 0.375, 0.3202], ["As", 0.1142, 0.625, 0.3202], ["As", 0.3858, 0.875, 0.3202], ["As", 0.6142, 0.125, 0.3202], ["As", 0.8858, 0.375, 0.3202], ["As", 0.6142, 0.625, 0.3202], ["As", 0.8858, 0.875, 0.3202], ["Al", 0.0, 0.0, 0.2745], ["In", 0.25, 0.25, 0.2745], ["Al", 0.0, 0.5, 0.2745], ["In", 0.25, 0.75, 0.2745], ["Al", 0.5, 0.0, 0.2745], ["In", 0.75, 0.25, 0.2745], ["Al", 0.5, 0.5, 0.2745], ["In", 0.75, 0.75, 0.2745], ["As", 0.1142, 0.375, 0.2287], ["As", 0.3858, 0.125, 0.2287], ["As", 0.1142, 0.875, 0.2287], ["As", 0.3858, 0.625, 0.2287], ["As", 0.6142, 0.375, 0.2287], ["As", 0.8858, 0.125, 0.2287], ["As", 0.6142, 0.875, 0.2287], ["As", 0.8858, 0.625, 0.2287], ["Al", 0.0, 0.25, 0.183], ["In", 0.25, 0.0, 0.183], ["Al", 0.0, 0.75, 0.183], ["In", 0.25, 0.5, 0.183], ["Al", 0.5, 0.25, 0.183], ["In", 0.75, 0.0, 0.183], ["Al", 0.5, 0.75, 0.183], ["In", 0.75, 0.5, 0.183], ["As", 0.1142, 0.125, 0.1372], ["As", 0.3858, 0.375, 0.1372], ["As", 0.1142, 0.625, 0.1372], ["As", 0.3858, 0.875, 0.1372], ["As", 0.6142, 0.125, 0.1372], ["As", 0.8858, 0.375, 0.1372], ["As", 0.6142, 0.625, 0.1372], ["As", 0.8858, 0.875, 0.1372], ["Al", 0.0044, 0.9988, 0.0883], ["In", 0.2597, 0.2405, 0.089], ["Al", 0.0051, 0.4961, 0.0954], ["In", 0.2402, 0.7616, 0.0919], ["Al", 0.5044, 0.9993, 0.0882], ["In", 0.7463, 0.2514, 0.0888], ["Al", 0.5052, 0.4983, 0.0914], ["In", 0.7453, 0.7569, 0.0908], ["As", 0.1059, 0.3656, 0.0491], ["As", 0.4053, 0.1296, 0.0378], ["As", 0.1098, 0.8713, 0.0399], ["As", 0.3872, 0.6337, 0.0513], ["As", 0.6067, 0.3753, 0.0407], ["As", 0.8858, 0.1254, 0.0422], ["As", 0.6127, 0.8704, 0.0394], ["As", 0.9056, 0.6361, 0.0538], ["Al", 0.9801, 0.2705, 0.996], ["In", 0.2846, 0.9693, 0.0023], ["Al", 0.9938, 0.6981, 0.9864], ["In", 0.2305, 0.517, 0.0162], ["Al", 0.5214, 0.2029, 0.971], ["In", 0.7417, 0.0103, 0.995], ["Al", 0.472, 0.751, 0.9947], ["In", 0.7853, 0.4877, 0.0171], ["O", 0.2527, 0.4675, 0.6536], ["O", 0.8496, 0.0831, 0.7213], ["Sc", 0.5931, 0.1485, 0.5511], ["Ga", 0.514, 0.719, 0.7892], ["Sc", 0.1151, 0.3611, 0.7758], ["Sc", 0.1069, 0.021, 0.6348], ["O", 0.6224, 0.6664, 0.679], ["O", 0.2161, 0.4657, 0.7439], ["O", 0.6101, 0.0959, 0.4882], ["O", 0.9499, 0.5205, 0.6513], ["Sc", 0.3266, 0.393, 0.7068], ["Sc", 0.9639, 0.1887, 0.6998], ["O", 0.4999, 0.5225, 0.6224], ["Ga", 0.943, 0.4093, 0.5442], ["O", 0.4222, 0.1428, 0.5361], ["O", 0.0135, 0.361, 0.8324], ["Sc", 0.0774, 0.8324, 0.7135], ["O", 0.2441, 0.3227, 0.8126], ["O", 0.2489, 0.0858, 0.7834], ["Sc", 0.396, 0.0073, 0.8942], ["Sc", 0.7364, 0.6473, 0.5616], ["O", 0.4323, 0.9058, 0.494], ["O", 0.5389, 0.1704, 0.7744], ["Sc", 0.8336, 0.9307, 0.6911], ["Ga", 0.598, 0.4262, 0.786], ["Sc", 0.2464, 0.7554, 0.8361], ["O", 0.2553, 0.7178, 0.9027], ["O", 0.2188, 0.2822, 0.5122], ["Ga", 0.531, 0.736, 0.6418], ["O", 0.0103, 0.7949, 0.9447], ["O", 0.368, 0.7103, 0.6405], ["O", 0.615, 0.5362, 0.541], ["Sc", 0.9805, 0.8354, 0.8141], ["O", 0.7539, 0.0565, 0.5653], ["Ga", 0.8438, 0.4017, 0.6546], ["O", 0.6424, 0.2631, 0.8718], ["Sc", 0.924, 0.499, 0.9261], ["O", 0.356, 0.2315, 0.7306], ["O", 0.4938, 0.8836, 0.6562], ["O", 0.4814, 0.3585, 0.8179], ["O", 0.7091, 0.8541, 0.7188], ["O", 0.2332, 0.9991, 0.9391], ["O", 0.1901, 0.8488, 0.5141], ["Sc", 0.0105, 0.7677, 0.6178], ["Sc", 0.5348, 0.2239, 0.7164], ["O", 0.419, 0.3925, 0.4797], ["O", 0.6682, 0.735, 0.8063], ["O", 0.0206, 0.5198, 0.7729], ["O", 0.1436, 0.8528, 0.6479], ["Sc", 0.8611, 0.0276, 0.8939], ["Sc", 0.0306, 0.5894, 0.839], ["Sc", 0.3222, 0.879, 0.6416], ["O", 0.8538, 0.8688, 0.8606], ["O", 0.9087, 0.8707, 0.756], ["O", 0.8006, 0.4243, 0.8944], ["Sc", 0.5086, 0.721, 0.8954], ["Sc", 0.1367, 0.8611, 0.9102], ["O", 0.5132, 0.8888, 0.8806], ["O", 0.9766, 0.1391, 0.6405], ["Sc", 0.7306, 0.2814, 0.9253], ["O", 0.0935, 0.5002, 0.8958], ["O", 0.0908, 0.4309, 0.5703], ["O", 0.084, 0.0082, 0.7047], ["O", 0.9783, 0.9138, 0.5853], ["O", 0.5272, 0.0907, 0.6083], ["O", 0.7694, 0.7865, 0.5289], ["Sc", 0.4572, 0.4916, 0.936], ["Sc", 0.1384, 0.2503, 0.5627], ["O", 0.0773, 0.7554, 0.8571], ["Sc", 0.2207, 0.1095, 0.7231], ["O", 0.4401, 0.1291, 0.8491], ["O", 0.3397, 0.4754, 0.5618], ["O", 0.7031, 0.0362, 0.8696], ["O", 0.1502, 0.076, 0.5747], ["Sc", 0.849, 0.7706, 0.9169], ["O", 0.6837, 0.9809, 0.7914], ["O", 0.0738, 0.2153, 0.9609], ["Sc", 0.8632, 0.4738, 0.7528], ["O", 0.4815, 0.8446, 0.7589], ["O", 0.7842, 0.2959, 0.6183], ["Sc", 0.3792, 0.2075, 0.7955], ["Ga", 0.5941, 0.943, 0.7433], ["O", 0.6151, 0.38, 0.7318], ["Sc", 0.4033, 0.384, 0.6151], ["O", 0.8274, 0.4941, 0.5664], ["Sc", 0.6367, 0.1393, 0.8259], ["O", 0.1237, 0.7712, 0.7757], ["O", 0.5097, 0.6552, 0.9551], ["O", 0.9997, 0.0131, 0.8117], ["O", 0.1028, 0.0793, 0.4806], ["Ga", 0.3423, 0.849, 0.5336], ["O", 0.9392, 0.924, 0.4881], ["O", 0.5226, 0.3163, 0.5739], ["O", 0.8869, 0.3465, 0.7075], ["O", 0.8986, 0.6194, 0.8812], ["O", 0.3394, 0.9232, 0.5838], ["Sc", 0.8508, 0.311, 0.8468], ["O", 0.3443, 0.3978, 0.8847], ["O", 0.5078, 0.5502, 0.8811], ["Sc", 0.3813, 0.3132, 0.5303], ["Sc", 0.7998, 0.8981, 0.5782], ["O", 0.6861, 0.7269, 0.8885], ["O", 0.2109, 0.5864, 0.8186], ["O", 0.8111, 0.608, 0.7252], ["O", 0.2715, 0.0496, 0.656], ["Sc", 0.8608, 0.1693, 0.5913], ["O", 0.2897, 0.2606, 0.5948], ["O", 0.106, 0.2373, 0.7305], ["O", 0.5359, 0.339, 0.9439], ["Sc", 0.4733, 0.272, 0.8841], ["O", 0.5148, 0.561, 0.7877], ["Sc", 0.7869, 0.7467, 0.7596], ["O", 0.7148, 0.2735, 0.5304], ["Sc", 0.2132, 0.5806, 0.5445], ["O", 0.8608, 0.2028, 0.8974], ["Sc", 0.8507, 0.0438, 0.7808], ["O", 0.1828, 0.6777, 0.706], ["O", 0.1063, 0.6029, 0.9768], ["O", 0.809, 0.9298, 0.9422], ["O", 0.8821, 0.3727, 0.975], ["O", 0.7523, 0.4565, 0.8048], ["O", 0.3955, 0.8591, 0.973], ["O", 0.4677, 0.3371, 0.671], ["O", 0.7984, 0.1911, 0.8063], ["O", 0.5891, 0.7229, 0.5887], ["O", 0.4126, 0.7083, 0.8348], ["O", 0.2472, 0.9263, 0.8585], ["Ga", 0.5937, 0.0011, 0.6475], ["Sc", 0.679, 0.3956, 0.5715], ["Sc", 0.3565, 0.0992, 0.5909], ["Sc", 0.5671, 0.4958, 0.681], ["O", 0.8683, 0.63, 0.9617], ["Sc", 0.0787, 0.9666, 0.5307], ["O", 0.182, 0.1815, 0.878], ["O", 0.4131, 0.5413, 0.7081], ["O", 0.2995, 0.5063, 0.956], ["Sc", 0.7911, 0.6469, 0.6633], ["Ga", 0.1259, 0.1117, 0.9259], ["O", 0.6656, 0.1603, 0.9684], ["Sc", 0.6738, 0.882, 0.8505], ["Sc", 0.3972, 0.5113, 0.8347], ["Sc", 0.1528, 0.0548, 0.8344], ["O", 0.8876, 0.6754, 0.8068], ["O", 0.7211, 0.4945, 0.6497], ["Sc", 0.099, 0.5049, 0.6255], ["O", 0.4425, 0.141, 0.9302], ["O", 0.8354, 0.7276, 0.6078], ["O", 0.7418, 0.949, 0.6385], ["Sc", 0.1799, 0.3486, 0.8686], ["O", 0.9443, 0.4355, 0.4898], ["O", 0.1202, 0.6486, 0.5947], ["O", 0.9639, 0.2529, 0.5547], ["O", 0.5841, 0.0598, 0.7022], ["Ga", 0.1932, 0.5919, 0.9274], ["Sc", 0.7572, 0.6104, 0.8458], ["O", 0.1369, 0.5957, 0.4862], ["Ga", 0.1573, 0.6097, 0.7593], ["O", 0.3462, 0.6916, 0.5386], ["Sc", 0.4764, 0.5987, 0.5669], ["Ga", 0.3033, 0.6129, 0.6772], ["O", 0.9388, 0.7924, 0.6774], ["O", 0.0391, 0.0055, 0.8963]]}, "structure_after_r2scan": {"lattice_angstrom": [[11.771, 0.0, 0.0], [0.0, 11.771, 0.0], [0.0, 0.0, 32.165]], "sites_fractional": [["Al", 0.9959, 0.0039, 0.4487], ["In", 0.203, 0.2034, 0.454], ["Al", 0.0236, 0.5077, 0.4591], ["In", 0.2052, 0.7365, 0.4587], ["Al", 0.4987, 0.9971, 0.4666], ["In", 0.7144, 0.2196, 0.469], ["Al", 0.4711, 0.4668, 0.4438], ["In", 0.799, 0.8033, 0.4654], ["As", 0.1135, 0.3698, 0.4105], ["As", 0.3841, 0.121, 0.4166], ["As", 0.111, 0.8734, 0.4056], ["As", 0.3792, 0.6364, 0.416], ["As", 0.6253, 0.3647, 0.4123], ["As", 0.8708, 0.1381, 0.4142], ["As", 0.6212, 0.8738, 0.4184], ["As", 0.8939, 0.6377, 0.4177], ["Al", 0.9953, 0.2521, 0.3659], ["In", 0.2567, 0.0025, 0.3658], ["Al", 0.9962, 0.7468, 0.3643], ["In", 0.2515, 0.4998, 0.3669], ["Al", 0.4969, 0.2462, 0.3673], ["In", 0.746, 0.9982, 0.3677], ["Al", 0.5059, 0.753, 0.3686], ["In", 0.758, 0.5071, 0.3692], ["As", 0.1142, 0.125, 0.3202], ["As", 0.3858, 0.375, 0.3202], ["As", 0.1142, 0.625, 0.3202], ["As", 0.3858, 0.875, 0.3202], ["As", 0.6142, 0.125, 0.3202], ["As", 0.8858, 0.375, 0.3202], ["As", 0.6142, 0.625, 0.3202], ["As", 0.8858, 0.875, 0.3202], ["Al", 0.0, 0.0, 0.2745], ["In", 0.25, 0.25, 0.2745], ["Al", 0.0, 0.5, 0.2745], ["In", 0.25, 0.75, 0.2745], ["Al", 0.5, 0.0, 0.2745], ["In", 0.75, 0.25, 0.2745], ["Al", 0.5, 0.5, 0.2745], ["In", 0.75, 0.75, 0.2745], ["As", 0.1142, 0.375, 0.2287], ["As", 0.3858, 0.125, 0.2287], ["As", 0.1142, 0.875, 0.2287], ["As", 0.3858, 0.625, 0.2287], ["As", 0.6142, 0.375, 0.2287], ["As", 0.8858, 0.125, 0.2287], ["As", 0.6142, 0.875, 0.2287], ["As", 0.8858, 0.625, 0.2287], ["Al", 0.0, 0.25, 0.183], ["In", 0.25, 0.0, 0.183], ["Al", 0.0, 0.75, 0.183], ["In", 0.25, 0.5, 0.183], ["Al", 0.5, 0.25, 0.183], ["In", 0.75, 0.0, 0.183], ["Al", 0.5, 0.75, 0.183], ["In", 0.75, 0.5, 0.183], ["As", 0.1142, 0.125, 0.1372], ["As", 0.3858, 0.375, 0.1372], ["As", 0.1142, 0.625, 0.1372], ["As", 0.3858, 0.875, 0.1372], ["As", 0.6142, 0.125, 0.1372], ["As", 0.8858, 0.375, 0.1372], ["As", 0.6142, 0.625, 0.1372], ["As", 0.8858, 0.875, 0.1372], ["Al", 0.0032, 0.9984, 0.0876], ["In", 0.2574, 0.2419, 0.0891], ["Al", 0.0047, 0.4954, 0.0947], ["In", 0.2386, 0.7624, 0.0918], ["Al", 0.5015, 0.9992, 0.0878], ["In", 0.7448, 0.2527, 0.0882], ["Al", 0.5045, 0.4983, 0.0909], ["In", 0.744, 0.7568, 0.0912], ["As", 0.0999, 0.3593, 0.0481], ["As", 0.397, 0.1263, 0.0369], ["As", 0.104, 0.8668, 0.0392], ["As", 0.3799, 0.6293, 0.0504], ["As", 0.6039, 0.3757, 0.0395], ["As", 0.8794, 0.1211, 0.0408], ["As", 0.6056, 0.8646, 0.0395], ["As", 0.9033, 0.6363, 0.0538], ["Al", 0.9736, 0.2651, 0.9946], ["In", 0.2758, 0.9645, 0.0006], ["Al", 0.9763, 0.6813, 0.984], ["In", 0.2201, 0.5143, 0.0151], ["Al", 0.5026, 0.1874, 0.9696], ["In", 0.7312, 0.0041, 0.9945], ["Al", 0.4633, 0.7479, 0.9947], ["In", 0.7805, 0.4903, 0.0152], ["O", 0.2343, 0.4567, 0.6522], ["O", 0.8274, 0.0674, 0.7205], ["Sc", 0.5789, 0.1383, 0.5515], ["Ga", 0.4901, 0.7038, 0.7886], ["Sc", 0.089, 0.3469, 0.7731], ["Sc", 0.0874, 0.0094, 0.6334], ["O", 0.6072, 0.6513, 0.6772], ["O", 0.1922, 0.4526, 0.7422], ["O", 0.599, 0.0903, 0.4882], ["O", 0.9273, 0.5045, 0.651], ["Sc", 0.306, 0.3818, 0.706], ["Sc", 0.9438, 0.1699, 0.6982], ["O", 0.4804, 0.5134, 0.6222], ["Ga", 0.9295, 0.4, 0.5431], ["O", 0.408, 0.1329, 0.5356], ["O", 0.9872, 0.3478, 0.8299], ["Sc", 0.0587, 0.819, 0.7116], ["O", 0.2151, 0.3037, 0.8095], ["O", 0.2262, 0.0696, 0.7812], ["Sc", 0.3728, 0.9948, 0.8929], ["Sc", 0.7218, 0.6361, 0.5596], ["O", 0.423, 0.8974, 0.4939], ["O", 0.5138, 0.1585, 0.7737], ["Sc", 0.8129, 0.9143, 0.6915], ["Ga", 0.5737, 0.4122, 0.7857], ["Sc", 0.2241, 0.7414, 0.8355], ["O", 0.2334, 0.7037, 0.9011], ["O", 0.2073, 0.2762, 0.5118], ["Ga", 0.515, 0.7241, 0.6412], ["O", 0.9876, 0.7792, 0.943], ["O", 0.3509, 0.6994, 0.6401], ["O", 0.5997, 0.5238, 0.5412], ["Sc", 0.9549, 0.8202, 0.8128], ["O", 0.7375, 0.0428, 0.5647], ["Ga", 0.8234, 0.3841, 0.6555], ["O", 0.618, 0.2508, 0.8698], ["Sc", 0.9056, 0.4832, 0.9244], ["O", 0.3343, 0.2197, 0.7294], ["O", 0.4763, 0.8712, 0.6555], ["O", 0.4553, 0.3463, 0.817], ["O", 0.6849, 0.8394, 0.718], ["O", 0.2147, 0.9851, 0.9374], ["O", 0.1789, 0.8416, 0.5134], ["Sc", 0.9931, 0.7576, 0.6169], ["Sc", 0.5124, 0.2114, 0.7158], ["O", 0.4094, 0.3812, 0.4782], ["O", 0.6444, 0.7206, 0.805], ["O", 0.9965, 0.5069, 0.7715], ["O", 0.1258, 0.8411, 0.6474], ["Sc", 0.8394, 0.0124, 0.8923], ["Sc", 0.0079, 0.5753, 0.8375], ["Sc", 0.3047, 0.868, 0.6412], ["O", 0.83, 0.8526, 0.8598], ["O", 0.8817, 0.8565, 0.7552], ["O", 0.779, 0.4081, 0.8943], ["Sc", 0.4846, 0.7097, 0.8955], ["Sc", 0.1146, 0.8468, 0.9093], ["O", 0.4889, 0.8755, 0.8785], ["O", 0.9595, 0.1297, 0.6381], ["Sc", 0.705, 0.2674, 0.9234], ["O", 0.0732, 0.4854, 0.8939], ["O", 0.0768, 0.4205, 0.5706], ["O", 0.0591, 0.9979, 0.7023], ["O", 0.9621, 0.9048, 0.585], ["O", 0.5108, 0.0786, 0.6079], ["O", 0.7582, 0.7762, 0.5276], ["Sc", 0.4496, 0.4849, 0.9403], ["Sc", 0.125, 0.2411, 0.5616], ["O", 0.0545, 0.7416, 0.8555], ["Sc", 0.2003, 0.0978, 0.721], ["O", 0.4164, 0.1168, 0.8483], ["O", 0.3263, 0.4652, 0.5606], ["O", 0.6813, 0.0217, 0.868], ["O", 0.137, 0.0664, 0.5741], ["Sc", 0.8247, 0.7561, 0.9162], ["O", 0.6566, 0.967, 0.7905], ["O", 0.0611, 0.2099, 0.957], ["Sc", 0.8387, 0.4579, 0.7528], ["O", 0.4582, 0.8284, 0.7577], ["O", 0.7682, 0.2798, 0.6183], ["Sc", 0.3534, 0.1936, 0.7946], ["Ga", 0.5699, 0.9275, 0.742], ["O", 0.5935, 0.3677, 0.7315], ["Sc", 0.3855, 0.3738, 0.6145], ["O", 0.8133, 0.4834, 0.5653], ["Sc", 0.6105, 0.1252, 0.8252], ["O", 0.0976, 0.7563, 0.7734], ["O", 0.4982, 0.6487, 0.9557], ["O", 0.9738, 0.9981, 0.8112], ["O", 0.0958, 0.0721, 0.4807], ["Ga", 0.3309, 0.8401, 0.533], ["O", 0.9311, 0.9175, 0.4865], ["O", 0.5085, 0.3062, 0.5738], ["O", 0.8661, 0.3302, 0.7081], ["O", 0.8758, 0.6046, 0.8801], ["O", 0.3234, 0.9124, 0.5834], ["Sc", 0.825, 0.2959, 0.8459], ["O", 0.3146, 0.3792, 0.8809], ["O", 0.479, 0.5365, 0.8834], ["Sc", 0.37, 0.3052, 0.5293], ["Sc", 0.7828, 0.8857, 0.5782], ["O", 0.6617, 0.7125, 0.8874], ["O", 0.1874, 0.573, 0.8168], ["O", 0.7891, 0.5902, 0.7236], ["O", 0.2527, 0.0367, 0.6557], ["Sc", 0.8448, 0.1592, 0.588], ["O", 0.2751, 0.25, 0.5939], ["O", 0.0858, 0.2246, 0.7273], ["O", 0.5176, 0.324, 0.9426], ["Sc", 0.4474, 0.2612, 0.8835], ["O", 0.4908, 0.5465, 0.788], ["Sc", 0.7623, 0.7294, 0.758], ["O", 0.7063, 0.2604, 0.5332], ["Sc", 0.1978, 0.5701, 0.5452], ["O", 0.8367, 0.1873, 0.8957], ["Sc", 0.8238, 0.0291, 0.7803], ["O", 0.161, 0.6634, 0.7042], ["O", 0.0912, 0.5899, 0.9745], ["O", 0.7884, 0.9164, 0.9409], ["O", 0.8769, 0.3693, 0.9753], ["O", 0.7273, 0.444, 0.8047], ["O", 0.3875, 0.8541, 0.9711], ["O", 0.448, 0.3259, 0.6705], ["O", 0.7724, 0.1772, 0.8051], ["O", 0.5745, 0.7122, 0.588], ["O", 0.3902, 0.6932, 0.8344], ["O", 0.2239, 0.9109, 0.8567], ["Ga", 0.5762, 0.9888, 0.6473], ["Sc", 0.665, 0.3854, 0.5736], ["Sc", 0.3402, 0.0883, 0.5899], ["Sc", 0.5476, 0.4837, 0.6806], ["O", 0.8478, 0.6138, 0.9613], ["Sc", 0.0671, 0.9582, 0.5298], ["O", 0.1615, 0.1629, 0.8754], ["O", 0.3931, 0.53, 0.7075], ["O", 0.288, 0.4964, 0.9544], ["Sc", 0.7759, 0.627, 0.6611], ["Ga", 0.107, 0.0975, 0.9244], ["O", 0.647, 0.1465, 0.9668], ["Sc", 0.6495, 0.8678, 0.8495], ["Sc", 0.3726, 0.4981, 0.8351], ["Sc", 0.1294, 0.0387, 0.8322], ["O", 0.8631, 0.6612, 0.8056], ["O", 0.6999, 0.4753, 0.647], ["Sc", 0.0787, 0.4937, 0.6259], ["O", 0.4215, 0.1276, 0.9292], ["O", 0.8192, 0.714, 0.6066], ["O", 0.7233, 0.9347, 0.6383], ["Sc", 0.154, 0.3307, 0.8661], ["O", 0.9352, 0.4295, 0.4891], ["O", 0.1019, 0.6368, 0.5951], ["O", 0.9509, 0.2436, 0.5527], ["O", 0.5626, 0.0467, 0.7018], ["Ga", 0.1765, 0.5742, 0.9252], ["Sc", 0.7348, 0.5975, 0.8446], ["O", 0.1277, 0.5891, 0.4866], ["Ga", 0.1333, 0.596, 0.7577], ["O", 0.3308, 0.6825, 0.5383], ["Sc", 0.4612, 0.5888, 0.5663], ["Ga", 0.2847, 0.6017, 0.676], ["O", 0.9202, 0.7777, 0.6765], ["O", 0.0177, 0.9906, 0.896]]}, "definitions": "The barrier for holes is the channel's valence edge less the insulator's, and that for electrons is the insulator's conduction edge less the channel's. By our own rule, the glass's valence edge passes over one filled level for every 20 anions, which in oxides usually puts it 0.2 to 0.7 eV under the highest, and with nitrogen can put it further. Its conduction edge passes over up to as many empty levels that are spread over fewer than ten atoms.", "run_times": ["r²SCAN and HSE06 on the channel's crystal in our DFT code (8 atoms): 322 s on 16 vCPUs (Intel Xeon).", "melt, quench and vibrations of the glass with PET-MAD, 6 runs (110 atoms): 1,062 to 2,281 s each on 4 vCPUs (AMD EPYC, Intel Xeon).", "r²SCAN relaxation of the glass in our DFT code, 6 runs (110 atoms): 134 to 514 s each on 16 vCPUs (AMD EPYC, Intel Xeon).", "levels of the glass in our DFT code, once with HSE06 and twice with dielectric-dependent PBE0, 6 runs (110 atoms): 284 to 524 s each on 16 vCPUs (AMD EPYC, Intel Xeon).", "melt and quench of the insulator on the channel with PET-MAD, 10 runs (250 atoms): 617 to 1,292 s each on 16 vCPUs (AMD EPYC, Intel Xeon).", "r²SCAN relaxation of the stack in our DFT code, 10 runs (250 atoms): 325 to 581 s each on 16 vCPUs (AMD EPYC, Intel Xeon)."]}